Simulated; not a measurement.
{"formula": "FeSn3Se", "space_group": "Pm-3m", "property": "Mössbauer parameters", "of": {"nucleus": "57Fe"}, "method": {"name": "r²SCAN", "program": "dft", "known_error": "In our tests its isomer shifts missed 37 measured ones by 0.07 mm/s on average, and its splittings were typically a quarter off, but far more in FeSi, FeP and FeSe and where d orbitals are nearly degenerate."}, "notes": ["The parameters are for atoms at rest. Velocities are for the γ ray of 14.41 keV.", "The isomer shift is against α-iron, at room temperature, from the density at the nucleus by a straight line that is fitted to the measured shifts of 37 sites.", "The values leave out spin–orbit coupling.", "The remaining notes are on the crystal's structure and ground state.", "r²SCAN puts the magnetic metals Cr, Fe and Co too low in energy beside many of their compounds, so this crystal's energy above the hull may be too high."], "structure": {"cell": {"a": 4.885}, "sites": [["Fe", "1a", 0, 0, 0], ["Sn", "3d", 0.5, 0, 0], ["Se", "1b", 0.5, 0.5, 0.5]], "relaxed_in": "r²SCAN", "starting_structure": "a calculated one from the Alexandria database"}, "values": {"sites": {"Fe": {"isomer_shift_mm_per_s": 0.18, "quadrupole_splitting_mm_per_s": 0}}}, "ground_state": {"method": "r²SCAN", "program": "dft", "energy_above_hull_meV_per_atom": 220, "magnetic_order": "none"}, "notes_on_the_results": {"notes": ["By Löwdin's projections, Fe's d orbitals hold 7.22 electrons. These counts move charge from anions to cations, so they compare only between sites with like neighbours, and to about 0.03 electron.", "The remaining notes are on the crystal's structure and ground state.", "At its size, the gap in r²SCAN is typically 20 to 40% too narrow, by our tests, and can be under half the real one."]}, "run_times": {"this_property": ["r²SCAN single point with electric field gradients (5 atoms, 500 k-points): 6 s on 4 vCPUs (Intel Xeon).", "r²SCAN single point (5 atoms, 500 k-points): 8 s on 4 vCPUs (Intel Xeon).", "Together these used 56 vCPU-seconds."]}}